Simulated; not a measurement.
{"formula": "Ag2Mo3Te3O16", "space_group": "C2", "property": "piezoelectric response", "method": {"name": "r²SCAN, from the Berry phases and stresses of strained cells, the Born charges and the vibrations at Γ, at 0 K", "program": "dft", "known_error": "In our tests of r²SCAN on three crystals like wurtzite, d₃₃ was 2 to 20% from the measured one, and a soft crystal's coefficients, or those whose electrons' and atoms' parts largely cancel, can be much further off."}, "notes": ["The values leave out spin–orbit coupling.", "The remaining notes are on the crystal's structure and ground state.", "r²SCAN puts Cu's and Ag's filled d levels too high, so such a compound's gap is typically 0.8 to 1.5 eV too narrow, and can close."], "structure": {"cell": {"a": 10.342, "b": 11.291, "c": 7.426, "beta": 127.8}, "sites": [["Ag", "2a", 0, 0, 0], ["Ag", "2b", 0, 0.4382, 0.5], ["Mo", "2a", 0, 0.5311, 0], ["Mo", "4c", 0.2258, 0.6935, 0.4706], ["Te", "2b", 0, 0.942, 0.5], ["Te", "4c", 0.2256, 0.7764, 1.0007], ["O", "4c", 0.0297, 0.6843, 0.8385], ["O", "4c", 0.0547, 0.4366, 0.8721], ["O", "4c", 0.0649, 0.2036, 0.3521], ["O", "4c", 0.1077, 0.9186, 0.8387], ["O", "4c", 0.161, 0.8304, 0.5577], ["O", "4c", 0.1973, 0.5911, 0.6166], ["O", "4c", 0.2141, 0.5794, 0.2598], ["O", "4c", 0.2323, 0.8232, 0.246]], "relaxed_in": "r²SCAN", "starting_structure": "a measured one from the Crystallography Open Database"}, "values": {"largest_longitudinal_e_C_per_m2": null, "largest_longitudinal_d_pC_per_N": null, "largest_shear_d_pC_per_N": null, "size_of_hydrostatic_d_pC_per_N": null, "largest_longitudinal_g_mV_m_per_N": null, "largest_thickness_coupling_k2_percent": null, "largest_shear_thickness_coupling_k2_percent": null, "largest_clamped_film_e31f_C_per_m2": null, "largest_harvesting_figure_GPa": null, "e_C_per_m2": null, "d_pC_per_N": null}, "ground_state": {"method": "r²SCAN", "program": "dft", "energy_above_hull_meV_per_atom": 8, "magnetic_order": "none"}, "notes_on_the_results": {"notes": ["No reliable coefficients were found. A vibration at Γ is imaginary, at 28i cm⁻¹, so in r²SCAN the crystal would distort, unless zero-point motion or heat holds it. The response to a strain is given only at a minimum. That vibration's kinetic energy is 76% Ag and 14% O. Moving the atoms along the vibration at 28i cm⁻¹ would lower the space group to P1."]}, "run_times": {"this_property": ["r²SCAN DFPT Γ-point phonons, permittivity and Born charges with their ground state (24 atoms, 48 k-points, further k-points of its own for the field's response): 2.0 min on 16 vCPUs (AMD EPYC).", "r²SCAN DFPT Γ-point phonons with their ground state (24 atoms, 168 k-points): 5.2 min on 16 vCPUs (AMD EPYC).", "Together these used 1.9 vCPU-hours."]}}